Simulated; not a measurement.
{"formula": "Tb2Ni3B6", "space_group": "Cmmm", "property": "orbital make-up of the electronic states", "method": {"name": "r²SCAN, with Löwdin's projections of the states", "program": "our DFT code", "known_error": "In our tests on 61 crystals, our DFT code and VASP agreed within 0.05 eV on a centre and 1 point on a share nine times in ten, but another choice of orbitals often changes a share by 10 to 60% of itself, and typically moves a centre by 0.1 eV, or by 0.3 for an early metal's d and 0.7 for a metal's p."}, "notes": ["Our DFT code projects the states on free atoms' orbitals, made orthogonal by Löwdin's method, and our own script averages over energy, so counts and shares are approximate.", "A shell's centre is the mean energy of the middle 80% of its filled states, over all its element's atoms, and its marks are the means around their 10% and 90% points. Its count includes its share of the bonds, so a formally empty shell has one too.", "Energies are from the Fermi level, and states are counted down to −12 eV, or −17 for Tb 5d and B 2p. A shell may have gaps between its marks, so its centre is a mean and needn't be a level. Weight in a distant band can pull a mark far out, and the centre too.", "Densities of states are of both spins, and are converged to about 5%, except beside narrow peaks and in dips. Those at the Fermi level are averaged over about 0.1 eV, so beside a steep edge they take in its tail.", "The rest of the states lies in shells that aren't named, such as most elements' outer s, or in no orbital, as between the atoms. Most metals' empty p shells aren't projected on, so their neighbours' counts and shares take in part of that weight.", "The d shell of Tb is wide enough to take in part of the neighbours' states, so its weight in the filled states and at the Fermi level can be too high.", "The remaining notes are on the crystal's structure and ground state.", "Tb is calculated as trivalent, with its 4f electrons held in the core, so their moment and levels are left out. Its PAW file is pslibrary's, regenerated with an added f projector that was set by agreement with VASP."], "caution": "The crystal's structure or ground state is in some doubt; see the notes after the results.", "structure": {"cell": {"a": 7.723, "b": 8.643, "c": 3.469}, "sites": [["Tb", "4i", 0, 0.2253, 0], ["Ni", "2c", 0.5, 0, 0.5], ["Ni", "4g", 0.2734, 0, 0], ["B", "4h", 0.1134, 0, 0.5], ["B", "8q", 0.2347, 0.3512, 0.5]], "relaxed_in": "r²SCAN", "starting_structure": "a calculated one from the Materials Project"}, "values": {"filled_shells": {"Tb 5d": {"electrons_per_atom": 2.1, "centre_eV": -3.74, "lower_mark_eV": -9.1, "upper_mark_eV": -0.7}, "Ni 3d": {"electrons_per_atom": 8.7, "centre_eV": -2.59, "lower_mark_eV": -4.3, "upper_mark_eV": -1.2}, "B 2p": {"electrons_per_atom": 2.6, "centre_eV": -4.18, "lower_mark_eV": -8.8, "upper_mark_eV": -1.1}}, "states_at_the_fermi_level_per_eV_per_atom": 0.31, "mean_states_per_eV_per_atom_in_ranges_from_the_fermi_level": {"−1.5 to 0 eV": 0.45, "−0.3 to 0 eV": 0.3, "0 to 0.3 eV": 0.37, "0 to 1.5 eV": 0.33}, "shares_at_the_fermi_level_percent": {"Ni 3d": 41, "B 2p": 29, "Tb 5d": 24, "the rest": 7}, "states_at_the_fermi_level_per_eV_per_atom_of_its_element": {"Tb 5d": 0.42, "Ni 3d": 0.46, "B 2p": 0.16}}, "ground_state": {"method": "r²SCAN", "program": "our DFT code", "energy_above_hull_meV_per_atom": 14, "magnetic_order_without_4f_moments": "ferromagnetic", "kind_of_order_is_decided_in_this_method": false}, "notes_on_the_results": {"notes": ["Within 1.5 eV of the Fermi level the density of states, per eV and atom and averaged over about 0.1 eV, is highest (0.81) at the lower end of that range. Within 1.5 eV of the Fermi level it is lowest (0.23) at the upper end of that range.", "The remaining notes are on the crystal's structure and ground state.", "The magnetic order is undecided, since the lowest states are too close to rank with confidence. DFT often gives a metal weak moments, outside its 4f shells, that the real one lacks, so this one's may not be real."]}, "run_times": {"this_property": ["Our DFT code, r²SCAN single point with density of states (11 atoms, 360 k-points, 2,736-point k-mesh for the density of states, spin-polarised): 47 s on 16 vCPUs (AMD EPYC)."]}}